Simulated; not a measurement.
{"material": "amorphous SiO₂/largely crystalline HfO₂ with an oxide layer of 50% Ca and 50% Po", "family": "dipole layers between amorphous silica and largely crystalline hafnia", "design": {"dopant": "Ca", "codopant": "Po", "share": 50}, "added_cations_1e14_per_cm2": {"Ca": 3.63, "Po": 3.63}, "method": "Learned potentials made this structure. NEP89 quenched the two films, and PET-MAD relaxed them, and then, with every mass set to 25 u, melted the middle of the stack at 5000 K, held it at 3200 K for 4.5 ps, cooled it to 1400 K in 9 ps and then to 100 K, and relaxed it. r²SCAN at 500 eV (PAW, Γ point, dipole correction) then relaxed it for up to 12 steps, towards 0.12 eV/Å. Atoms tagged 0 stayed where the potentials put them, and those tagged 2 moved as one body. The undoped stacks' and crystalline oxides' values were calculated beforehand in the DFT code, with the same PAW files. A threshold shift is the vacuum step of a blank, which is the same stack with a layer of HfO₂, less this stack's.", "check_against_measurements": "This method missed its check: for six elements, differences between mean shifts were 0.32 V off, where 0.25 was allowed and predicting no change gives 0.44. That supports a large change's direction, and not its size. The other quantities are unchecked. No measured shift was compared for Ca. No measured shift was compared for Po.", "limits": "There is no silicon channel, gate metal or fixed charge, and the layer was put at the interface by hand. The potentials have no explicit long-range electrostatics. PET-MAD's energies favour large dipoles more than r²SCAN's do, so it probably exaggerates differences between layers. The slab's free faces can set its gap. The melt's height is fixed by an assumed volume for each oxide, which the added thickness mostly repeats.", "note": "This is one small glass. Its step scatters from glass to glass by 0.6 to 1.2 V, depending on the layer, so only the mean of many is a prediction. A state's shares are as the DFT code divides it among the atoms, and another division would give other shares.", "zero_of_the_shifts": "The blank only adds HfO₂ to HfO₂, which should shift nothing, yet its vacuum step lies 0.26 ± 0.05 V from that of the stack with no layer, for an unknown cause. So the zero of these shifts is unsure by about that much, and those from the blank were mostly more negative than the measured ones.", "threshold_shift_of_all_cells_V": {"mean": -0.968, "standard_error": 0.074, "cells": 127, "mean_from_the_stack_with_no_layer": -0.707}, "r2SCAN": {"vacuum_step_hafnia_less_silica_eV": -0.268, "slab_gap_eV": 3.014, "highest_filled_state_shares": {"O": 0.95, "Si": 0.0, "Hf": 0.05, "Po": 0.0, "Ca": 0.0}, "lowest_empty_state_shares": {"O": 0.51, "Si": 0.02, "Hf": 0.01, "Po": 0.45, "Ca": 0.01}, "threshold_shift_V": -0.877, "largest_force_left_eV_per_angstrom": 0.206, "dopants": {"Ca": {"effective_coordination_number": 5.02, "oxygen_bond_angstrom": 2.359, "share_of_its_oxygens_on_Si": 0.35, "share_of_its_oxygens_on_Hf": 0.6}, "Po": {"effective_coordination_number": 3.71, "oxygen_bond_angstrom": 2.079, "share_of_its_oxygens_on_Si": 0.47, "share_of_its_oxygens_on_Hf": 0.33}}, "Si_O_Si_bridges": 40, "oxygens_on_one_Si": 16, "O_O_bonds": 0}, "structure_from_the_learned_potentials": {"cell_angstrom": [10.5, 10.5, 29.0], "elements": "O O O O O O O O O Si O O Si Si O Si Si Si O O O O O O O Si O O O O O Si O O O O O O O O O O Si Si Si O Si O O O Si O O O Si Si O O Si Si Si O Si O Si Si O O Si O Si Si O Hf O O Hf Hf Hf O O Hf Hf O O O O Hf O O O O Hf Hf Hf Hf Hf O O O O Hf Hf O O O Hf O Hf O O O Hf Hf O O Hf O O Hf O Hf O O O Hf Hf O O O O O O Hf O O O O O O O O O O O Po Ca Ca O O Ca O O O Po O Po Po O O O O O Ca", "tags": "01101110110101000101001000100111001000011100110111111101000100000100111121112212122111121122111111222112222212221121222222121221111122122212111111111111111111111111", "positions_angstrom": [[2.528, 2.356, 7.79], [2.911, 7.561, 13.561], [7.59, 0.24, 9.636], [9.384, 2.866, 5.517], [2.126, 0.582, 11.892], [5.269, 7.882, 14.6], [0.515, 8.108, 12.633], [5.701, 1.542, 8.175], [5.264, 0.665, 10.757], [2.492, 8.528, 9.552], [9.777, 0.232, 5.786], [2.451, 7.685, 10.929], [1.121, 2.605, 8.564], [1.178, 0.588, 10.609], [4.651, 5.591, 5.247], [5.046, 5.304, 8.401], [5.757, 1.38, 6.562], [9.039, 10.033, 9.818], [10.267, 6.33, 7.602], [9.705, 10.162, 13.54], [6.161, 8.542, 7.904], [0.676, 4.146, 8.407], [4.972, 6.64, 9.343], [8.3, 8.687, 6.235], [2.06, 7.514, 8.388], [2.782, 2.344, 6.171], [4.651, 9.159, 12.49], [6.246, 7.569, 5.462], [6.214, 5.723, 7.369], [9.232, 5.233, 14.327], [10.04, 0.554, 10.614], [1.866, 7.282, 12.353], [2.756, 3.814, 5.483], [6.211, 10.37, 6.088], [7.06, 2.646, 10.336], [10.495, 1.789, 7.722], [9.468, 9.701, 8.241], [2.093, 6.323, 6.078], [4.251, 1.66, 5.949], [6.252, 8.66, 10.532], [1.41, 2.066, 10.011], [8.698, 7.732, 13.645], [6.706, 8.83, 6.408], [8.045, 3.649, 6.103], [4.569, 7.61, 13.188], [1.715, 10.373, 14.865], [3.29, 5.213, 6.066], [6.896, 10.424, 12.693], [1.548, 9.833, 9.634], [3.99, 9.041, 9.266], [5.88, 9.803, 11.625], [5.145, 4.075, 9.425], [9.005, 8.897, 11.102], [2.816, 3.407, 11.788], [1.117, 7.121, 7.116], [0.092, 0.059, 14.923], [1.428, 1.684, 5.522], [7.371, 4.934, 5.275], [9.78, 4.975, 8.368], [1.649, 4.075, 12.628], [6.162, 5.963, 5.764], [6.855, 2.518, 6.127], [9.676, 9.382, 6.67], [8.59, 4.231, 7.543], [10.389, 1.69, 6.09], [5.371, 8.196, 9.249], [3.717, 4.89, 7.596], [0.492, 8.458, 6.425], [9.525, 8.766, 12.672], [9.218, 5.233, 9.871], [6.408, 1.376, 9.639], [8.868, 6.703, 14.965], [3.543, 9.16, 23.753], [8.866, 1.868, 19.689], [6.755, 1.962, 15.021], [5.409, 2.901, 17.724], [1.794, 2.759, 23.323], [1.795, 8.008, 23.32], [10.418, 9.752, 18.259], [7.046, 6.719, 23.689], [1.812, 3.698, 14.175], [3.543, 5.344, 22.222], [5.294, 8.007, 23.321], [4.508, 4.078, 15.7], [2.264, 2.92, 16.834], [3.505, 2.814, 19.288], [6.858, 5.585, 20.125], [0.048, 0.094, 22.222], [4.952, 5.879, 17.653], [3.613, 7.983, 19.715], [0.042, 3.91, 23.746], [5.293, 9.474, 21.933], [2.104, 1.969, 15.13], [7.229, 9.753, 18.315], [5.238, 6.567, 19.618], [5.402, 1.743, 19.567], [3.814, 1.759, 12.169], [6.735, 9.356, 16.403], [0.045, 6.72, 23.689], [3.546, 1.47, 23.695], [1.795, 4.223, 21.931], [3.464, 9.567, 18.531], [5.768, 7.571, 16.515], [8.797, 9.478, 21.929], [1.796, 1.497, 21.741], [8.798, 6.749, 21.735], [8.794, 2.757, 23.316], [0.045, 9.162, 23.747], [1.796, 1.712, 19.619], [7.042, 3.908, 23.742], [5.291, 1.495, 21.735], [7.046, 1.468, 23.686], [3.669, 4.156, 17.698], [1.88, 6.642, 19.538], [5.294, 6.746, 21.737], [0.136, 3.611, 12.144], [5.293, 2.758, 23.316], [8.794, 4.227, 21.928], [8.8, 1.498, 21.733], [0.044, 5.343, 22.221], [1.797, 6.745, 21.738], [7.045, 0.092, 22.22], [0.064, 0.249, 20.078], [3.544, 3.911, 23.748], [7.539, 6.673, 15.865], [7.043, 5.344, 22.221], [3.544, 0.093, 22.226], [0.23, 5.762, 20.092], [7.039, 0.262, 20.112], [1.852, 0.346, 18.086], [3.514, 5.402, 19.938], [8.887, 8.586, 18.692], [1.797, 9.472, 21.929], [8.796, 8.01, 23.317], [5.233, 0.18, 18.272], [3.544, 6.718, 23.693], [0.045, 1.469, 23.692], [5.292, 4.225, 21.926], [3.501, 0.378, 20.164], [7.045, 9.16, 23.746], [10.315, 6.883, 15.836], [7.138, 2.769, 19.647], [8.782, 0.666, 18.069], [6.235, 7.974, 18.574], [0.135, 2.772, 19.415], [6.423, 3.635, 16.082], [5.616, 10.41, 14.775], [1.869, 8.24, 15.851], [5.371, 3.03, 12.374], [9.231, 4.795, 17.64], [8.224, 1.734, 13.154], [1.936, 5.538, 17.666], [3.912, 8.605, 16.81], [10.206, 9.65, 16.193], [6.159, 4.432, 11.229], [1.361, 8.274, 18.363], [0.269, 4.824, 16.462], [9.406, 5.234, 12.045], [7.963, 3.904, 12.425], [0.001, 1.681, 14.978], [3.79, 1.441, 14.086], [1.49, 5.698, 12.382], [5.051, 6.371, 12.348], [8.747, 6.385, 19.318]]}, "structure_after_r2SCAN": {"cell_angstrom": [10.5, 10.5, 29.0], "elements": "O O O O O O O O O Si O O Si Si O Si Si Si O O O O O O O Si O O O O O Si O O O O O O O O O O Si Si Si O Si O O O Si O O O Si Si O O Si Si Si O Si O Si Si O O Si O Si Si O Hf O O Hf Hf Hf O O Hf Hf O O O O Hf O O O O Hf Hf Hf Hf Hf O O O O Hf Hf O O O Hf O Hf O O O Hf Hf O O Hf O O Hf O Hf O O O Hf Hf O O O O O O Hf O O O O O O O O O O O Po Ca Ca O O Ca O O O Po O Po Po O O O O O Ca", "tags": "01101110110101000101001000100111001000011100110111111101000100000100111121112212122111121122111111222112222212221121222222121221111122122212111111111111111111111111", "positions_angstrom": [[2.528, 2.356, 7.79], [3.073, 7.429, 13.477], [7.606, 0.237, 9.611], [9.384, 2.866, 5.517], [2.206, 0.608, 11.844], [5.67, 7.429, 14.242], [0.682, 8.185, 12.543], [5.701, 1.542, 8.175], [5.259, 0.664, 10.732], [2.514, 8.521, 9.544], [9.777, 0.232, 5.786], [2.538, 7.613, 10.875], [1.121, 2.605, 8.564], [1.21, 0.6, 10.6], [4.651, 5.591, 5.247], [5.046, 5.304, 8.401], [5.757, 1.38, 6.562], [9.067, 10.059, 9.787], [10.267, 6.33, 7.602], [9.888, 10.336, 13.253], [6.161, 8.542, 7.904], [0.676, 4.146, 8.407], [4.968, 6.646, 9.322], [8.3, 8.687, 6.235], [2.06, 7.514, 8.388], [2.782, 2.344, 6.171], [4.702, 9.027, 12.419], [6.246, 7.569, 5.462], [6.214, 5.723, 7.369], [9.458, 5.41, 14.213], [10.058, 0.603, 10.572], [1.96, 7.239, 12.306], [2.756, 3.814, 5.483], [6.211, 10.37, 6.088], [7.117, 2.594, 10.406], [10.495, 1.789, 7.722], [9.468, 9.701, 8.241], [2.093, 6.323, 6.078], [4.251, 1.66, 5.949], [6.289, 8.664, 10.502], [1.422, 2.08, 10.007], [8.887, 7.865, 13.536], [6.706, 8.83, 6.408], [8.045, 3.649, 6.103], [4.695, 7.447, 12.99], [1.905, 10.424, 14.564], [3.29, 5.213, 6.066], [6.876, 10.478, 12.638], [1.547, 9.808, 9.657], [4.003, 9.057, 9.248], [5.88, 9.801, 11.604], [5.2, 4.061, 9.387], [9.102, 8.89, 11.004], [2.774, 3.437, 11.746], [1.117, 7.121, 7.116], [0.298, 0.15, 14.629], [1.428, 1.684, 5.522], [7.371, 4.934, 5.275], [9.78, 4.975, 8.368], [1.632, 4.053, 12.66], [6.162, 5.963, 5.764], [6.855, 2.518, 6.127], [9.676, 9.382, 6.67], [8.59, 4.231, 7.543], [10.389, 1.69, 6.09], [5.378, 8.2, 9.244], [3.717, 4.89, 7.596], [0.492, 8.458, 6.425], [9.695, 8.864, 12.546], [9.217, 5.218, 9.862], [6.424, 1.372, 9.643], [9.248, 6.908, 14.864], [3.992, 9.603, 23.155], [9.311, 2.361, 19.108], [6.91, 2.272, 14.684], [5.808, 3.422, 17.24], [2.243, 3.202, 22.725], [2.243, 8.451, 22.722], [10.776, 10.106, 17.783], [7.494, 7.162, 23.091], [1.892, 3.658, 14.181], [3.992, 5.787, 21.624], [5.743, 8.45, 22.723], [4.538, 4.358, 15.307], [2.362, 3.377, 16.868], [4.01, 3.26, 18.91], [7.299, 5.995, 19.534], [0.496, 0.537, 21.624], [5.377, 6.272, 17.148], [4.083, 8.42, 19.123], [0.49, 4.353, 23.148], [5.741, 9.917, 21.335], [2.268, 1.946, 15.318], [7.672, 10.171, 17.75], [5.694, 6.996, 19.09], [5.877, 2.184, 18.998], [3.831, 1.851, 12.166], [7.237, 9.623, 15.854], [0.494, 7.163, 23.091], [3.994, 1.913, 23.097], [2.243, 4.666, 21.333], [3.923, 9.986, 17.942], [6.218, 7.883, 16.086], [9.245, 9.921, 21.331], [2.245, 1.94, 21.143], [9.246, 7.192, 21.137], [9.243, 3.2, 22.718], [0.494, 9.604, 23.149], [2.233, 2.202, 18.97], [7.49, 4.351, 23.144], [5.739, 1.938, 21.137], [7.494, 1.911, 23.088], [4.018, 4.634, 17.375], [2.32, 7.129, 19.002], [5.743, 7.189, 21.139], [0.098, 3.631, 12.182], [5.741, 3.201, 22.718], [9.242, 4.67, 21.33], [9.248, 1.941, 21.135], [0.492, 5.786, 21.623], [2.245, 7.188, 21.139], [7.493, 0.535, 21.622], [0.622, 0.707, 19.453], [3.993, 4.354, 23.15], [8.035, 6.923, 15.901], [7.492, 5.786, 21.622], [3.993, 0.536, 21.628], [0.667, 6.246, 19.466], [7.425, 0.698, 19.504], [2.35, 0.856, 17.236], [3.932, 5.837, 19.354], [9.294, 8.999, 18.3], [2.246, 9.915, 21.331], [9.244, 8.453, 22.719], [5.681, 0.664, 17.555], [3.992, 7.162, 23.094], [0.493, 1.912, 23.094], [5.74, 4.668, 21.328], [3.9, 0.781, 19.506], [7.493, 9.602, 23.148], [10.733, 7.077, 15.564], [7.576, 3.218, 19.095], [9.244, 1.071, 17.536], [6.637, 8.449, 18.113], [0.584, 3.26, 19.049], [6.51, 4.053, 15.462], [5.699, 10.855, 14.884], [2.24, 8.343, 15.548], [5.364, 3.165, 12.297], [9.662, 4.852, 17.289], [8.171, 1.85, 12.726], [2.403, 6.084, 17.115], [4.422, 9.11, 16.156], [10.353, 9.683, 15.816], [6.188, 4.529, 11.156], [1.889, 8.805, 17.847], [0.729, 4.991, 16.171], [9.462, 5.315, 12.041], [7.924, 4.143, 12.481], [0.26, 1.735, 14.965], [3.87, 1.59, 14.085], [1.48, 5.692, 12.396], [4.963, 6.207, 12.031], [9.155, 6.718, 18.665]]}, "run_times": ["melt and quench of 2 cells with the learned potential PET-MAD, 64 runs (164 atoms): 1,978 to 8,835 s each on 4 vCPUs (AMD EPYC, Intel Xeon).", "r²SCAN relaxation, 127 runs (164 atoms): 495 to 2,556 s each on 16 vCPUs (AMD EPYC, Intel Xeon).", "HSE06 single point, 4 runs (164 atoms): 1,406 to 2,789 s each on 16 vCPUs (Intel Xeon)."]}